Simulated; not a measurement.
{"formula": "Ca5Au12Al2", "space_group": "C2/m", "property": "relaxed structure and formation energy", "method": {"name": "r²SCAN", "program": "dft", "known_error": "On alloys and other crystals with few anions or none in our tests, it missed measured formation enthalpies by 0.05 eV per atom and volumes by 1.5% on average. Its competing phases and elements may have used any of our builds. Put on one zero, their energies agreed within 0.13 meV per atom in nine of ten, but about one magnetic run in fifty ended in another state."}, "notes": ["A learned potential took the relaxation's first steps, and DFT finished it. No distortion of lower symmetry was looked for, except any that an order of spins or orbitals brings, so the crystal may be unstable against one.", "The values with spin–orbit coupling rest on a further run, with no atom moved. All the others leave it out.", "The hull is built from a list of measured and predicted phases of these elements, in the same method. Most of those were relaxed by a learned potential and then loosely by DFT, which in a few left the potential's cell as it was.", "In our tests the cohesive energies of 22 transition metals missed by 0.4 eV per atom on average, and a compound carries its elements' errors in proportion.", "The states at the Fermi level are averaged over about 0.1 eV.", "A label such as Ca1 counts that element's sites, in the structure's order.", "The formation energy is relative to fcc Ca, fcc Au and fcc Al.", "Our list of phases has no other structure of this formula, so none was compared."], "values": {"formation_energy_eV_per_atom": -0.637, "energy_above_hull_meV_per_atom": 78, "cohesive_energy_eV_per_atom": 3.73, "band_gap_eV": 0.0, "states_at_fermi_level_per_eV_per_atom": 0.35, "unenhanced_sommerfeld_coefficient_mJ_per_K2_per_mol_of_atoms": 0.83, "density_g_per_cm3": 10.97, "volume_Å3_per_atom": 20.86, "magnetic_order": "none", "formation_energy_with_spin_orbit_eV_per_atom": -0.647, "band_gap_with_spin_orbit_eV": 0.0, "states_at_fermi_level_with_spin_orbit_per_eV_per_atom": 0.35, "dimensions_of_bonding": 3, "is_polar": false, "nearest_neighbours_Å": {"Au–Al": 2.63, "Au–Au": 2.75, "Ca–Au": 2.97}, "neighbours": {"Ca1": "10 Au (4 at 3.00, 4 at 3.11 and 2 at 3.20 Å)", "Ca2": "10 Au at 3.06 to 3.41 Å and 2 Ca at 3.45 and 3.59 Å", "Ca3": "8 Au at 2.97 to 3.51 Å, 2 Ca at 3.45 and 3.59 Å and 2 Al at 3.48 Å", "Au1": "2 Al at 2.63 Å, 5 Au (2 at 2.87, 2 at 2.90 and 1 at 3.11 Å) and 3 Ca (1 at 3.12, 1 at 3.20 and 1 at 3.51 Å)", "Au2": "2 Al at 2.63 Å, 6 Au (2 at 2.75, 2 at 2.89 and 2 at 3.09 Å) and 2 Ca at 2.98 and 3.41 Å", "Au3": "1 Al at 2.77 Å, 5 Au at 2.87 to 3.09 Å and 4 Ca at 2.97 to 3.19 Å", "Au4": "4 Au at 2.75 to 2.90 Å, 5 Ca at 3.03 to 3.20 Å and 1 Al at 3.06 Å", "Al": "8 Au (4 at 2.63, 2 at 2.77 and 2 at 3.06 Å), 1 Al at 3.23 Å and 2 Ca at 3.48 Å"}, "lowest_mixture_of_other_formulas": [{"formula": "CaAu2", "space_group": "Imma", "share_of_atoms": 0.579, "formation_energy_eV_per_atom": -0.763, "structure_is_from": "the Materials Project"}, {"formula": "Ca2Au6Al3", "space_group": "R-3c", "share_of_atoms": 0.257, "formation_energy_eV_per_atom": -0.683, "structure_is_from": "OQMD"}, {"formula": "Ca2Au9Al3", "space_group": "C2/c", "share_of_atoms": 0.164, "formation_energy_eV_per_atom": -0.598, "structure_is_from": "Alexandria"}], "energy_above_that_mixture_meV_per_atom": 78}, "structure": {"cell": {"a": 15.681, "b": 7.485, "c": 6.771, "beta": 94.06}, "sites": [["Ca", "2a", 0, 0, 0], ["Ca", "4i", 0.2421, 0, 0.9261], ["Ca", "4i", 0.3034, 0, 0.4465], ["Au", "4i", 0.0932, 0, 0.5951], ["Au", "4i", 0.4435, 0, 0.7677], ["Au", "8j", 0.1015, 0.3052, 0.8513], ["Au", "8j", 0.1481, 0.1857, 0.2506], ["Al", "4h", 0, 0.2841, 0.5]], "relaxed_in": "r²SCAN", "before_relaxation": {"source": "a calculated one from the Alexandria database", "space_group": "C2/m", "cell": {"a": 15.613, "b": 7.627, "c": 6.833, "beta": 93.46}, "sites": [["Ca", "2a", 0, 0, 0], ["Ca", "4i", 0.2429, 0, 0.9295], ["Ca", "4i", 0.3016, 0, 0.4515], ["Au", "4i", 0.0938, 0, 0.5965], ["Au", "4i", 0.4437, 0, 0.7693], ["Au", "8j", 0.1029, 0.3058, 0.8481], ["Au", "8j", 0.1474, 0.1857, 0.2505], ["Al", "4h", 0, 0.2834, 0.5]]}}, "notes_on_the_results": {"notes": ["No lower state came from starting with parallel spins."]}, "run_times": {"relaxation_and_ground_state": ["The learned potential PET-MAD, first guess at the structure, which DFT may not use (19 atoms): 15 s on 4 vCPUs (Intel Xeon).", "r²SCAN single point (19 atoms, 30 k-points, spin-polarised): 34 s on 4 vCPUs (Intel Xeon).", "r²SCAN single point, 4 runs (19 atoms): from 15 s (90 k-points, light settings) to 51 s (240 k-points) on 16 vCPUs (Intel Xeon), summing to 1.9 min.", "r²SCAN relaxation (19 atoms, 96 k-points, 6 steps): 33 s on 16 vCPUs (Intel Xeon).", "r²SCAN single point with band energies (19 atoms, 120 k-points, bands at 168 k-points): 61 s on 16 vCPUs (Intel Xeon).", "r²SCAN single point with density of states (19 atoms, 48 k-points, 384-point k-mesh for the density of states): 40 s on 16 vCPUs (Intel Xeon).", "r²SCAN+SOC single point with density of states (19 atoms, 48 k-points, 384-point k-mesh for the density of states): 71 s on 16 vCPUs (AMD EPYC).", "Together these used 88 vCPU-minutes."]}}